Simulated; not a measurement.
{"what": "The passage of one W atom through monolayer 1H-MoS₂ with a 21.8° tilt boundary of pentagons and heptagons, with Mo–Mo bonds.", "series": ["Metals through monolayer 1H-MoS₂ with a 21.8° tilt boundary of pentagons and heptagons, with Mo–Mo bonds (the metal changes)", "W through openings in monolayer 1H-MoS₂ (the opening changes)"], "method": "Plane-wave PAW DFT in our DFT code, with a smooth cutoff about 450 eV, Gaussian smearing of 0.01 eV, a dipole correction and a search for lower electronic states at each minimum and top. Structures, and every value that names no other method, are from r²SCAN+rVV10 on Γ alone, at its own lattice constant. The values of HSE06+rVV10, rev-vdW-DF2, RPBE are single points at those structures, and not their own minima or saddles. HSE06's rVV10 has our DFT code's own fitted damping. RPBE has no dispersion. Each value under energies includes the change that r²SCAN+rVV10 gave on a Γ-centred 3×3 k-mesh. The periodic cell is neutral, with one guest, and the sheet free-standing, with no substrate, metal film or field. Energies are static, with no zero-point or thermal terms, and with collinear spin and no spin–orbit coupling.", "search": "The learned potential PET-MAD-S 1.6 proposed the structures: it dropped the atom on up to ten spots of each face (or of one, where they're alike) and put it at 16 random places in the sheet, all within 2.6 Å of the defect's middle, and relaxed 15 ways through, of which 1 had its minima relaxed in DFT. The minima and tops given here were then relaxed in r²SCAN+rVV10, with every atom free and the cell fixed, the tops by a climbing elastic band. The atom was also dropped into the widest channel in r²SCAN+rVV10 itself. The path is the lowest over all those hops, which may be joined through copies by symmetry. Hops that looked far lower than the highest weren't climbed. No path was tried on which the atom stays behind in place of one of the sheet's, so a lower route may exist.", "lab_check": "The barriers are unchecked, as we found no measured one for a metal's passage through a known opening. Against related measurements, mostly on supported sheets or bulk crystals, r²SCAN+rVV10 missed two of our marks. Taking a top under the free atom's energy plus 0.3 eV as passable, it gave 4 of 5 reported outcomes (3 of them inferred with DFT's help), but not the only one that was blocked, Au at bilayer silica. For K on graphene it gave a binding 46% (0.46 eV) stronger, and a height just over 7% lower, than those on graphite, against marks of 25% and 7%. It met our marks on 6 bond lengths in graphene's holes (1.2% off on average; 4 are EXAFS fits of N-doped carbon powders) and on adatoms' sites and magnetism (5 of 6 right, but not Co's site).", "known_errors": "The search can miss a lower path or minimum. A second one, with other random starts and twice the effort, moved 5 of 58 random cases' barriers by over 0.1 eV: one down by 0.4 eV (53%), and four up by 8 to 14%. Another learned potential led DFT to a barrier over 0.1 eV lower in 2 of 27 (by 4 to 5%), and to such a deeper minimum in 1 of 28 (by 7% of its binding). Cells about twice as large moved 10 barriers by 0.05 eV on average (1.5% of their mean, but 45% of the smallest), and their binding energies by up to 7%, though the cases that depend most on the k-mesh weren't among them. In 4 cases VASP, on the same structures, differed by up to 0.02 eV in the barrier (at most 8%) and up to 0.13 eV in the binding energy (29% of that one).", "definitions": "A minimum counts if the guest has pulled none of the sheet's atoms from its place and lies within 3.4 Å of the defect's axis, or else only where no other was found. A landing is the lowest such one that an atom dropped from that side relaxed into, which can lie within the sheet, or at which the proposed paths stopped at over 2.1 Å from the middle on that side, if the way from there has the same top. A barrier is the path's top over that landing, so it leaves out the energy to get away again afterwards. The binding energy is the free atom's and the empty sheet's, less that of the deepest minimum that counts, which needn't lie on the path. A height is over the sheet's middle plane, as that lies about the atom. The solid metal is bcc W.", "empty_sheet": {"cell": "Mo40S80", "unstrained_lattice_constant_A": 3.172, "faces_are_alike": true, "widest_straight_channel_radius_to_the_nuclei_A": 2.07, "cell_moment_muB": {"r²SCAN+rVV10": 0.0, "HSE06+rVV10": 0.0, "rev-vdW-DF2": 0.0, "RPBE": 0.0}, "highest_filled_and_lowest_empty_level_from_the_upper_vacuum_eV": {"r²SCAN+rVV10": [-5.43, -5.31], "HSE06+rVV10": [-5.77, -5.17]}, "about": "The cell holds two opposed boundaries, 10.5 Å apart, and its sides were relaxed before the guest came. The second has the other element's like bonds, and the levels can be its."}, "free_atom_moment_muB": {"r²SCAN+rVV10": 6.0, "HSE06+rVV10": 6.0, "rev-vdW-DF2": 6.0, "RPBE": 6.0}, "outcome": "A trap lies on the path, out of which the atom has to climb about 0.7 eV in r²SCAN+rVV10, more than the barrier from above. In r²SCAN+rVV10 the opening holds the atom 4.7 eV more tightly than the perfect sheet does, so getting away costs more than passing.", "energies": {"barrier_from_above_eV": {"r²SCAN+rVV10": 0.45, "HSE06+rVV10": 0.39, "rev-vdW-DF2": 0.41, "RPBE": 0.5}, "binding_energy_eV": {"r²SCAN+rVV10": 6.57, "HSE06+rVV10": 7.36, "rev-vdW-DF2": 6.87, "RPBE": 5.53}, "top_over_the_free_atom_eV": {"r²SCAN+rVV10": -5.91, "HSE06+rVV10": -6.37, "rev-vdW-DF2": -6.33, "RPBE": -5.02}, "top_over_the_deepest_minimum_eV": {"r²SCAN+rVV10": 0.66, "HSE06+rVV10": 0.99, "rev-vdW-DF2": 0.54, "RPBE": 0.51}, "deepest_minimum_over_the_solid_metal_eV": {"r²SCAN+rVV10": 1.79}, "top_over_the_solid_metal_eV": {"r²SCAN+rVV10": 2.45}, "deepest_minimum_over_an_adatom_on_the_perfect_sheet_eV": {"r²SCAN+rVV10": -4.65, "HSE06+rVV10": -5.52, "rev-vdW-DF2": -4.73, "RPBE": -4.23}, "top_over_an_adatom_on_the_perfect_sheet_eV": {"r²SCAN+rVV10": -3.98, "HSE06+rVV10": -4.53, "rev-vdW-DF2": -4.19, "RPBE": -3.71}}, "agreement": {"barrier_from_above": "The 4 functionals span 0.11 eV (24% of r²SCAN+rVV10's value), and agree on the sign.", "binding_energy": "The 4 functionals span 1.83 eV (28% of r²SCAN+rVV10's value), and agree on the sign.", "top_over_the_free_atom": "The 4 functionals span 1.35 eV (23% of r²SCAN+rVV10's value), and agree on the sign."}, "landing_from_above": {"height_A": 1.5, "nearest_neighbours_A": {"S": [2.34, 2.44, 2.44], "Mo": [2.46, 2.46, 2.98, 2.98]}, "guest_hirshfeld_moment_muB": 0.69, "guest_bader_charge_e": 0.72, "largest_move_of_a_sheet_atom_A": 0.28, "cell_moment_muB": {"r²SCAN+rVV10": 2.0, "HSE06+rVV10": 2.0, "rev-vdW-DF2": 2.0, "RPBE": 2.0}, "highest_filled_and_lowest_empty_level_from_the_upper_vacuum_eV": {"r²SCAN+rVV10": [-5.38, -5.14], "HSE06+rVV10": [-5.7, -5.01]}}, "deepest_minimum": {"height_A": 0.0, "nearest_neighbours_A": {"S": [2.47, 2.47, 2.55, 2.55, 2.55, 2.56], "Mo": [2.55, 2.55, 2.61, 2.61]}, "guest_hirshfeld_moment_muB": 0.01, "guest_bader_charge_e": 1.16, "largest_move_of_a_sheet_atom_A": 0.39, "cell_moment_muB": {"r²SCAN+rVV10": 4.0, "HSE06+rVV10": 4.0, "rev-vdW-DF2": 3.19, "RPBE": 3.45}, "about_the_moments": "On the finer k-mesh r²SCAN+rVV10 gives the cell 2.0 μB, so these moments, and the splitting of any levels, come partly from the coarser one.", "highest_filled_and_lowest_empty_level_from_the_upper_vacuum_eV": {"r²SCAN+rVV10": [-5.49, -5.39], "HSE06+rVV10": [-5.88, -5.32]}}, "top_of_the_path": {"height_A": 0.91, "nearest_neighbours_A": {"S": [2.41, 2.41, 2.42], "Mo": [2.46, 2.46, 2.73, 2.73]}, "guest_hirshfeld_moment_muB": 0.04, "guest_bader_charge_e": 0.86, "largest_move_of_a_sheet_atom_A": 0.34, "cell_moment_muB": {"r²SCAN+rVV10": 2.0, "HSE06+rVV10": 2.0, "rev-vdW-DF2": 1.89, "RPBE": 2.0}, "about_the_moments": "On the finer k-mesh r²SCAN+rVV10 gives the cell 0.0 μB, so these moments, and the splitting of any levels, come partly from the coarser one.", "highest_filled_and_lowest_empty_level_from_the_upper_vacuum_eV": {"r²SCAN+rVV10": [-5.5, -5.32], "HSE06+rVV10": [-5.83, -5.34]}, "energy_of_bending_the_sheet_alone_eV": 1.74}, "path": {"about": "From above to below, in r²SCAN+rVV10, without the finer mesh. Energies count from the landing from above, and the images' include the smearing's entropy.", "steps": [{"minimum_eV": 0.0, "height_A": 1.5, "nearest_neighbours_A": {"S": [2.34, 2.44, 2.44], "Mo": [2.46, 2.46, 2.98, 2.98]}}, {"hop": "climbed", "top_eV": 0.44, "images_height_A": [1.5, 0.91, 0.78, 0.54, 0.0], "images_eV": [0.0, 0.44, 0.12, 0.3, -0.24], "images_cell_moment_muB": [2.0, 2.0, 2.0, 0.0, 4.0], "its_dips_relaxed": [{"minimum_eV": 0.06, "height_A": 0.67, "nearest_neighbours_A": {"S": [2.37, 2.42, 2.5, 2.55], "Mo": [2.56, 2.58, 2.63, 2.66]}}]}, {"minimum_eV": -0.24, "height_A": 0.0, "nearest_neighbours_A": {"S": [2.47, 2.47, 2.55, 2.55, 2.55, 2.56], "Mo": [2.55, 2.55, 2.61, 2.61]}}, {"hop": "a copy of another by symmetry", "top_eV": 0.44, "images_height_A": [-0.0, -0.54, -0.78, -0.91, -1.5], "images_eV": [-0.24, 0.3, 0.12, 0.44, 0.0], "images_cell_moment_muB": [4.0, 0.0, 2.0, 2.0, 2.0], "its_dips_relaxed": [{"minimum_eV": 0.06, "height_A": -0.67, "nearest_neighbours_A": {"S": [2.37, 2.42, 2.5, 2.55], "Mo": [2.56, 2.58, 2.63, 2.66]}}]}, {"minimum_eV": 0.0, "height_A": -1.5, "nearest_neighbours_A": {"S": [2.34, 2.44, 2.44], "Mo": [2.46, 2.46, 2.98, 2.98]}}], "crosses_this_far_from_the_axis_A": 0.0}, "structures": {"about": "Cartesian positions in Å, from r²SCAN+rVV10, of the guest and of 24 of the sheet's atoms about its way.", "cell": [[16.932, 0.0, 0.0], [0.0, 20.971, 0.0], [0.0, 0.0, 17.0]], "empty": ["Mo 1.95 1.17 0.00", "S 0.56 2.29 1.57", "S 0.56 2.29 -1.57", "S -2.35 -3.32 1.53", "S -2.35 -3.32 -1.53", "S -4.81 -1.44 -1.61", "Mo -1.20 -1.83 0.00", "S -4.81 1.44 -1.61", "Mo -1.20 1.83 0.00", "S -2.35 3.32 1.53", "S -2.35 3.32 -1.53", "Mo -3.78 0.00 0.00", "S -1.87 0.00 1.51", "S -1.87 0.00 -1.51", "Mo 1.17 4.10 0.00", "S 3.65 1.44 1.61", "S 3.65 1.44 -1.61", "Mo 1.17 -4.10 0.00", "Mo 1.95 -1.17 0.00", "S 0.56 -2.29 1.58", "S 0.56 -2.29 -1.57", "S 3.65 -1.44 1.61", "S 3.65 -1.44 -1.61", "Mo 4.69 0.00 0.00"], "landing_from_above": ["W 0.43 0.00 1.61", "Mo 1.85 1.31 0.07", "S 0.48 2.43 1.80", "S 0.50 2.39 -1.51", "S -2.43 -3.43 1.61", "S -2.35 -3.36 -1.50", "S -4.77 -1.43 -1.59", "Mo -1.23 -1.98 0.13", "S -4.77 1.44 -1.59", "Mo -1.23 1.98 0.13", "S -2.43 3.43 1.62", "S -2.35 3.36 -1.50", "Mo -3.77 0.00 0.04", "S -1.90 0.00 1.62", "S -1.76 0.00 -1.33", "Mo 1.19 4.14 0.05", "S 3.64 1.50 1.62", "S 3.60 1.43 -1.59", "Mo 1.19 -4.14 0.05", "Mo 1.85 -1.31 0.07", "S 0.48 -2.43 1.80", "S 0.50 -2.39 -1.51", "S 3.64 -1.50 1.62", "S 3.60 -1.43 -1.59", "Mo 4.62 0.00 0.03"], "deepest_minimum": ["W -0.02 0.00 0.01", "Mo 2.30 1.19 0.01", "S 0.49 2.00 1.51", "S 0.49 2.00 -1.50", "S -2.50 -3.43 1.63", "S -2.50 -3.42 -1.62", "S -4.91 -1.45 -1.60", "Mo -1.51 -2.07 0.01", "S -4.91 1.45 -1.60", "Mo -1.51 2.07 0.00", "S -2.50 3.43 1.63", "S -2.50 3.42 -1.62", "Mo -3.92 0.00 0.01", "S -1.97 0.00 1.52", "S -1.97 0.00 -1.50", "Mo 1.18 3.98 0.00", "S 3.86 1.45 1.68", "S 3.86 1.44 -1.67", "Mo 1.18 -3.98 0.01", "Mo 2.30 -1.18 0.01", "S 0.49 -2.00 1.51", "S 0.49 -2.00 -1.49", "S 3.86 -1.45 1.68", "S 3.86 -1.44 -1.66", "Mo 4.89 0.00 0.01"], "top_of_the_path": ["W 0.19 0.00 1.04", "Mo 2.05 1.27 0.03", "S 0.50 2.29 1.74", "S 0.48 2.37 -1.42", "S -2.49 -3.48 1.66", "S -2.39 -3.40 -1.53", "S -4.77 -1.45 -1.61", "Mo -1.39 -2.04 0.16", "S -4.77 1.45 -1.61", "Mo -1.39 2.04 0.16", "S -2.49 3.48 1.66", "S -2.39 3.40 -1.53", "Mo -3.82 0.00 0.04", "S -2.11 0.00 1.74", "S -1.74 0.00 -1.21", "Mo 1.18 4.12 0.06", "S 3.76 1.48 1.60", "S 3.67 1.44 -1.68", "Mo 1.18 -4.11 0.06", "Mo 2.05 -1.27 0.03", "S 0.50 -2.29 1.74", "S 0.48 -2.37 -1.43", "S 3.76 -1.48 1.60", "S 3.67 -1.44 -1.68", "Mo 4.71 0.00 -0.04"]}, "run_times": ["relaxation with r²SCAN+rVV10 in our DFT code (3 atoms): 6 s on 8 vCPUs (AMD EPYC).", "starting structures, relaxed by the learned potential PET-MAD-S 1.6 (120 atoms): 82 s on 4 vCPUs (AMD EPYC).", "relaxation with r²SCAN+rVV10 in our DFT code (120 atoms): 46 s on 16 vCPUs (AMD EPYC).", "r²SCAN+rVV10 relaxations in our DFT code, with searches for lower electronic states, 8 runs (120 to 121 atoms): 256 to 1,081 s each on 16 vCPUs (AMD EPYC).", "a search for resting places and paths, by the learned potential PET-MAD-S 1.6 (121 atoms): 1,678 s on 8 vCPUs (AMD EPYC).", "r²SCAN+rVV10 climbing elastic band in our DFT code, with a search for lower electronic states at its top (121 atoms): 2,293 s on 16 vCPUs (AMD EPYC).", "single points in our DFT code, with searches for lower electronic states, by r²SCAN+rVV10, rev-vdW-DF2, RPBE, 5 runs (1 to 121 atoms): 36 to 3,335 s each on 16 vCPUs (AMD EPYC).", "HSE06+rVV10 single point in our DFT code, started from r²SCAN+rVV10's, with searches for lower electronic states, 5 runs (1 to 121 atoms): 16 to 176 s each on one H200.", "single points in our DFT code, with searches for lower electronic states, by r²SCAN+rVV10 (120 atoms): 767 s on 16 vCPUs (AMD EPYC).", "r²SCAN+rVV10 relaxation of the solid metal in our DFT code (1 atoms): 9 s on 8 vCPUs (AMD EPYC)."]}